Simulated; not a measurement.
{"series": "Guests put into the same voids of amorphous Ta₇₅Si₂₅, in which only the guest changes", "guest": "Na", "host": "amorphous Ta₇₅Si₂₅", "what": "One extra Na atom, put in turn into each cell's roomiest void and the roomiest that lies 4.5 Å or more from that, and the lowest way that was found out of the place in which it comes to rest. That can be the site of a host atom, which it has pushed away. These are single hops, often uphill or with neighbours moving too, and not a path across the film.", "method": "Plane-wave PAW DFT in our DFT code, in neutral cells at the host's own lattice, with a Gaussian smearing of 0.1 eV and no vibrational terms. r²SCAN relaxed the atoms to about 0.025 eV/Å, and ran climbing-image elastic bands to 0.06, at the one k-point (¼, ¼, ¼) and without the program's default test that a top has only one unstable direction. Its energies are single points with a search for lower electronic states, on a shifted 2×2×2 mesh, with a smooth cutoff centred on 510 eV, and are extrapolated to no smearing. PBEsol and RPBE have the same structures, scaled to the host's volume in that functional, with no relaxation or search of their own, so a very low barrier can come out negative. They start from r²SCAN's state, or for a foreign guest from V to Ni afresh, with a moment on it.", "search": "The learned potential PET-MAD-S 1.6 let the guest fall, up to six times, to any lower state that it found within 2 Å or behind a barrier under 0.3 eV. It then pulled it in up to 16 directions until it rested in a well 2 Å or more away, and relaxed up to six of those paths. r²SCAN ran up to four of the lowest. From r²SCAN's start, another learned potential then made bands to up to 32 points around the guest, and r²SCAN ran up to three of the lowest. Where r²SCAN met a lower start, both searches proposed again from there, for up to six rounds in all. r²SCAN's lowest band from the last start that moves the guest 1.8 Å or more is given, with any that ends in a well preferred.", "definitions": "The solution energy is the cell's with the guest, less the host's and that of an atom of the guest's element. Where the host relaxed to a lower state once the guest was taken out, that state is the reference (host_settled_by_eV). The barrier is the path's top over its start, and the top over the element is the sum of those two. Any settling of the glass along the path counts in its top and end. An element's reference is its crystal, relaxed in each functional: body-centred cubic Na. A rate is (kT/h) exp(−barrier/kT), with that prefactor assumed, for a guest that is already at the start. It ignores the hop back, and so is no rate of diffusion. Neighbours lie within 0.45 Å of the sum of the two covalent radii. Charges and volumes are Bader's, and are null where the program warned of unstable basins at or beside the guest, and for Be, whose charges proved erratic. Moments are Hirshfeld's, and in a host that is otherwise no magnet a small one on the cell alone may be an artefact. atoms_near lists those within 3.6 Å of the guest, by their x, y and z from it in Å. band is at the one k-point, and gives each image's distance of the guest from its start in Å, and its energy in eV. Of the other bands, an unfinished one was usually stopped as too high, so its top is no saddle, and one to no well ends under 0.05 eV below its top. band's_warnings are the program's own codes. estimated_change_at_a_relaxed_volume_eV comes from the pressures and the bulk modulus, and isn't included in any value.", "lab_check": "This missed its check. It rests on three loose measurements of Cu's activation energy, with a mark of 25% on average. The last probably includes the energy of solution, and our mean top over the element is 58% under it. We found no value that we could use for amorphous Ta–N, Ta–Si–N, Ti–Si–N, W–N or a carbide. In 32 scored cases in metallic glasses the same barrier was on average 53% off, and too low in all. So these single hops' barriers and rates shouldn't be taken for those of long-range diffusion. No solution energy was checked.", "known_errors": "Sites differ, so in nitrides and carbides a case's mean solution energy has a standard error of about 0.24 eV (34% of its typical size), and its mean barrier one of 0.23 eV (18%). In other hosts those are 0.16 eV (26%) and 0.18 eV (16%). A missed path leaves a barrier too high, and a missed site leaves a solution energy too high and usually its barrier too low. A settling of the glass that no run exposed counts as binding, and leaves a solution energy too low. The later rounds of the search lowered the first round's top by over 0.1 eV in 161 of 791 voids. In 5% of hops the motion across the top is chiefly the host's, so the barrier of the guest's own step may differ. In 15 cases, a search twice as hard from another seed moved 90 solution energies by a mean of 0.24 eV (31% of their mean size): 22 down and 14 up by over 0.1 eV, and at worst by 2.0. It moved 88 barriers by a mean of 0.29 eV (22% of their mean size): 22 down and 24 up by over 0.1 eV, and at worst by 2.5. It moved those 15 cases' mean barriers by a mean of 0.16 eV (12% of their mean size). Going from the one k-point to the mesh moved 1309 barriers of voids and vacancies by a mean of 0.05 eV (5% of their mean size), and a 3×3×3 mesh then moved 16 voids' barriers by a mean of 0.02 eV (1% of their mean size). VASP's r²SCAN, on the same structures, differed from 23 barriers by a mean of 0.005 eV (0.5% of their mean size). The test of a top's order left 13 voids' barriers unchanged, 12 of them in metallic glasses. Three more, in trial cells of nitrides, gave no comparison, as the repeat found a lower start. No larger cell was tried.", "the_host": {"cells": "3 periodic cells with no surface, chosen from four or five for a low energy and no strong Bragg peak, though so small a cell can be partly ordered or demixed. Learned potentials quenched them from the melt (NEP89, under 1 GPa, at about 4 and 60 K/ps). The learned PET-MAD-S 1.6 annealed each briefly and kept whichever of 770 or more local disturbances, swaps of unlike atoms among them, lowered it, and r²SCAN relaxed it to about zero stress. Such a glass can still settle further, and a deposited film can be more porous, less pure or crystalline.", "atoms_in_a_cell": {"Si": 25, "Ta": 75}, "in_r²SCAN_without_spin": {"density_g_cm3": 13.92, "one_cell's_rough_bulk_modulus_GPa": 210, "states_at_the_Fermi_level_per_eV_and_atom": 0.59, "mean_Bader_charges_e": {"Si": -1.31, "Ta": 0.44}}}, "over_the_voids": {"solution_energy_eV": {"count": 6, "mean": {"r²SCAN": 4.15, "PBEsol": 4.15, "RPBE": 4.11}, "r²SCAN's_range": [3.6, 4.96], "r²SCAN's_standard_error": 0.2, "methods'_agreement_beyond_0.05_eV": {"on_each_member's_sign": {"agree": 6, "disagree": 0}, "on_each_pair's_order": {"agree": 14, "disagree": 0, "too_close_to_tell": 1}}}, "barrier_eV": {"count": 6, "mean": {"r²SCAN": 1.04, "PBEsol": 1.06, "RPBE": 1.02}, "r²SCAN's_range": [0.54, 1.81], "r²SCAN's_standard_error": 0.19, "methods'_agreement_beyond_0.05_eV": {"on_each_member's_sign": {"agree": 6, "disagree": 0}, "on_each_pair's_order": {"agree": 12, "disagree": 0, "too_close_to_tell": 3}}}, "top_over_the_element_eV": {"count": 6, "mean": {"r²SCAN": 5.18, "PBEsol": 5.21, "RPBE": 5.13}, "r²SCAN's_range": [4.65, 6.18], "r²SCAN's_standard_error": 0.23, "methods'_agreement_beyond_0.05_eV": {"on_each_member's_sign": {"agree": 6, "disagree": 0}, "on_each_pair's_order": {"agree": 14, "disagree": 0, "too_close_to_tell": 1}}}}, "voids": [{"cell": 1, "solution_energy_eV": {"r²SCAN": 4.27, "PBEsol": 4.29, "RPBE": 4.23}, "barrier_eV": {"r²SCAN": 0.62, "PBEsol": 0.6, "RPBE": 0.68}, "top_over_the_element_eV": {"r²SCAN": 4.89, "PBEsol": 4.89, "RPBE": 4.91}, "end_over_start_eV": {"r²SCAN": 0.3, "PBEsol": 0.17, "RPBE": 0.3}, "log10_of_the_hop's_rate_per_s": {"100 °C": {"r²SCAN": 4.5, "PBEsol": 4.8, "RPBE": 3.8, "spread": 1.0}, "400 °C": {"r²SCAN": 8.5, "PBEsol": 8.7, "RPBE": 8.1, "spread": 0.6}}, "in_r²SCAN": {"start's_distance_from_the_void_Å": 1.8, "at_the_start": {"neighbours": {"Si": {"count": 3, "shortest_Å": 2.57, "mean_Å": 2.85}, "Ta": {"count": 10, "shortest_Å": 2.48, "mean_Å": 3.0}}, "charge_e": 0.68, "volume_Å³": 6.5, "moment_μB": 0.0, "atoms_near": "Ta 0.00 2.43 0.54; Si -0.37 1.38 -2.13; Ta 0.20 -2.41 -0.99; Ta -0.87 -1.91 1.66; Ta 2.24 -1.26 0.82; Ta -2.64 0.88 -0.43; Ta 1.40 -0.38 -2.59; Si 2.58 1.40 0.49; Si -2.20 -1.94 -0.65; Ta 1.33 1.14 2.72; Ta -1.60 0.80 2.75; Ta -1.42 -0.87 -3.05"}, "host_atoms_displaced_over_1_Å_at_the_start": {"Si": 1, "Ta": 1}, "rise_in_the_cell's_pressure_on_insertion_GPa": 2.39, "estimated_change_at_a_relaxed_volume_eV": {"solution_energy": -0.15, "barrier": 0.02}, "at_the_top": {"neighbours": {"Si": {"count": 2, "shortest_Å": 2.45, "mean_Å": 2.49}, "Ta": {"count": 8, "shortest_Å": 2.41, "mean_Å": 2.84}}, "charge_e": 0.66, "volume_Å³": 6.1, "moment_μB": 0.0, "atoms_near": "Ta 0.69 -1.14 2.00; Si -1.71 1.02 -1.43; Si 1.32 1.59 1.46; Ta 0.26 -0.67 -2.44; Ta -1.34 -2.23 -0.40; Ta -1.38 1.89 1.27; Ta 2.71 0.66 -0.57; Ta 0.50 2.65 -0.96; Ta 1.25 -2.87 -0.59; Ta -2.19 -1.70 2.27"}, "moving_most_across_the_top": "the guest", "at_the_end": {"neighbours": {"Si": {"count": 2, "shortest_Å": 2.52, "mean_Å": 2.62}, "Ta": {"count": 10, "shortest_Å": 2.49, "mean_Å": 2.97}}, "charge_e": 0.68, "volume_Å³": 6.3, "moment_μB": 0.0}, "jump_Å": 2.75, "neighbours_left_behind": 7, "other_atoms_that_moved_over_1_Å": ["Ta 1.2", "Si 1.0"], "band": [[0.0, 0.0], [0.1, 0.0], [0.2, -0.02], [0.2, 0.05], [0.6, 0.17], [1.1, 0.53], [1.6], [2.1, 0.6], [2.5, 0.36], [2.8, 0.28]], "band's_warnings": ["neb_end_point"], "other_bands'_tops_eV": ["0.75", "0.81", "1.05 (unfinished)"], "moved_with_spin": false, "rise_in_the_cell's_pressure_from_start_to_top_GPa": -0.21}}, {"cell": 1, "took_the_site_of_a_host_atom": "Ta", "solution_energy_eV": {"r²SCAN": 3.6, "PBEsol": 3.62, "RPBE": 3.59}, "barrier_eV": {"r²SCAN": 1.05, "PBEsol": 1.03, "RPBE": 0.93}, "top_over_the_element_eV": {"r²SCAN": 4.65, "PBEsol": 4.64, "RPBE": 4.52}, "end_over_start_eV": {"r²SCAN": 0.96, "PBEsol": 0.99, "RPBE": 0.85}, "log10_of_the_hop's_rate_per_s": {"100 °C": {"r²SCAN": -1.3, "PBEsol": -1.0, "RPBE": 0.3, "spread": 1.6}, "400 °C": {"r²SCAN": 5.3, "PBEsol": 5.5, "RPBE": 6.2, "spread": 0.9}}, "in_r²SCAN": {"start's_distance_from_the_void_Å": 1.6, "at_the_start": {"neighbours": {"Si": {"count": 5, "shortest_Å": 2.58, "mean_Å": 2.82}, "Ta": {"count": 8, "shortest_Å": 2.76, "mean_Å": 3.14}}, "charge_e": 0.72, "volume_Å³": 7.0, "moment_μB": 0.0, "atoms_near": "Si 1.51 -1.07 1.80; Si -2.14 -1.43 0.55; Ta 2.03 1.54 1.05; Si 2.21 0.65 -1.59; Ta -2.52 1.15 -0.44; Ta -0.44 1.29 -2.58; Ta -0.63 -1.97 -2.11; Si -1.31 1.67 2.17; Si -0.65 2.93 -0.54; Ta 2.15 -2.02 -1.01; Ta -1.18 -1.00 2.92; Ta -0.33 -3.22 1.35"}, "host_atoms_displaced_over_1_Å_at_the_start": {"Ta": 1}, "rise_in_the_cell's_pressure_on_insertion_GPa": 2.65, "estimated_change_at_a_relaxed_volume_eV": {"solution_energy": -0.18, "barrier": -0.01}, "at_the_top": {"neighbours": {"Si": {"count": 4, "shortest_Å": 2.53, "mean_Å": 2.81}, "Ta": {"count": 9, "shortest_Å": 2.67, "mean_Å": 3.14}}, "charge_e": 0.71, "volume_Å³": 6.8, "moment_μB": 0.0, "atoms_near": "Si 0.17 0.99 2.32; Si -1.03 -2.18 -0.87; Ta 1.83 0.34 -1.91; Ta -1.86 0.03 -2.02; Ta 2.12 -0.96 1.49; Ta -1.01 2.64 0.55; Ta -1.86 -1.73 1.51; Si 0.73 2.61 -1.42; Si -3.01 0.53 0.54; Ta 1.87 2.42 0.98; Si 0.27 -1.31 -3.14; Ta 2.36 -2.37 -1.30"}, "moving_most_across_the_top": "Ta, 2.7 Å from the guest", "at_the_end": {"neighbours": {"Si": {"count": 5, "shortest_Å": 2.58, "mean_Å": 2.88}, "Ta": {"count": 7, "shortest_Å": 2.73, "mean_Å": 3.02}}, "charge_e": 0.73, "volume_Å³": 7.0, "moment_μB": 0.0}, "jump_Å": 2.2, "neighbours_left_behind": 5, "other_atoms_that_moved_over_1_Å": ["Ta 2.2", "Ta 1.7", "Ta 1.2"], "band": [[0.0, 0.0], [0.4, 0.13], [0.8, 0.45], [0.9, 0.31], [1.1, 0.42], [1.4, 0.55], [1.9, 0.63], [2.1, 0.82], [2.2, 1.01], [2.3, 1.0], [2.2, 0.86]], "other_bands'_tops_eV": ["1.41 (unfinished)", "3.44 (unfinished)", "4.09 (unfinished)"], "moved_with_spin": false, "rise_in_the_cell's_pressure_from_start_to_top_GPa": 0.07}}, {"cell": 2, "solution_energy_eV": {"r²SCAN": 3.76, "PBEsol": 3.79, "RPBE": 3.76}, "barrier_eV": {"r²SCAN": 1.09, "PBEsol": 1.05, "RPBE": 0.99}, "top_over_the_element_eV": {"r²SCAN": 4.85, "PBEsol": 4.85, "RPBE": 4.75}, "end_over_start_eV": {"r²SCAN": 1.02, "PBEsol": 0.99, "RPBE": 0.93}, "log10_of_the_hop's_rate_per_s": {"100 °C": {"r²SCAN": -1.8, "PBEsol": -1.3, "RPBE": -0.5, "spread": 1.3}, "400 °C": {"r²SCAN": 5.0, "PBEsol": 5.3, "RPBE": 5.7, "spread": 0.7}}, "host_settled_by_eV": {"r²SCAN": 0.09}, "in_r²SCAN": {"start's_distance_from_the_void_Å": 0.7, "at_the_start": {"neighbours": {"Si": {"count": 4, "shortest_Å": 2.41, "mean_Å": 2.61}, "Ta": {"count": 9, "shortest_Å": 2.62, "mean_Å": 3.12}}, "charge_e": 0.7, "volume_Å³": 6.4, "moment_μB": 0.0, "atoms_near": "Si 1.89 -0.18 -1.48; Si -2.41 0.47 0.53; Si 0.72 2.13 1.26; Ta -1.27 -2.29 -0.06; Ta -1.17 1.98 -1.48; Ta 2.27 -0.11 1.62; Si 0.62 -2.22 1.86; Ta -1.10 -0.26 2.75; Ta 0.00 -1.55 -2.73; Ta 1.68 -2.66 -0.55; Ta 1.79 2.58 -1.10"}, "host_atoms_displaced_over_1_Å_at_the_start": {}, "rise_in_the_cell's_pressure_on_insertion_GPa": 2.27, "estimated_change_at_a_relaxed_volume_eV": {"solution_energy": -0.14, "barrier": -0.08}, "at_the_top": {"neighbours": {"Si": {"count": 3, "shortest_Å": 2.71, "mean_Å": 2.96}, "Ta": {"count": 8, "shortest_Å": 2.74, "mean_Å": 2.99}}, "charge_e": 0.73, "volume_Å³": 7.3, "moment_μB": 0.0, "atoms_near": "Si 0.28 -1.27 -2.38; Ta 0.12 -0.21 2.72; Ta -0.47 -2.84 0.36; Ta -0.84 1.14 -2.57; Ta 2.52 1.44 0.41; Ta -0.37 2.97 0.01; Ta -2.70 1.36 -0.32; Si 1.82 -1.81 1.63; Ta 2.35 -0.06 -2.05; Si -1.43 1.79 2.13; Ta -2.20 -1.50 -1.83; Si 1.52 2.25 -1.77"}, "moving_most_across_the_top": "Ta, 4.8 Å from the guest", "at_the_end": {"neighbours": {"Si": {"count": 3, "shortest_Å": 2.7, "mean_Å": 2.95}, "Ta": {"count": 9, "shortest_Å": 2.73, "mean_Å": 3.07}}, "charge_e": 0.73, "volume_Å³": 7.3, "moment_μB": 0.0}, "jump_Å": 2.47, "neighbours_left_behind": 7, "other_atoms_that_moved_over_1_Å": ["Si 2.2", "Ta 1.2", "Ta 1.1", "Ta 1.0"], "band": [[0.0, 0.0], [0.2, 0.2], [0.5, 0.06], [0.6, -0.03], [1.0, 0.24], [1.3, 0.71], [1.5, 0.85], [1.8, 0.82], [2.1, 0.92], [2.3, 1.02], [2.5, 0.95]], "band's_warnings": ["neb_end_point"], "other_bands'_tops_eV": ["1.55 (unfinished)", "2.08 (unfinished)", "2.40 (unfinished)", "3.06 (unfinished)"], "moved_with_spin": false, "rise_in_the_cell's_pressure_from_start_to_top_GPa": 0.59}}, {"cell": 2, "took_the_site_of_a_host_atom": "Ta", "solution_energy_eV": {"r²SCAN": 4.96, "PBEsol": 5.02, "RPBE": 4.92}, "barrier_eV": {"r²SCAN": 0.54, "PBEsol": 0.64, "RPBE": 0.56}, "top_over_the_element_eV": {"r²SCAN": 5.5, "PBEsol": 5.65, "RPBE": 5.48}, "end_over_start_eV": {"r²SCAN": -0.2, "PBEsol": -0.33, "RPBE": -0.23}, "log10_of_the_hop's_rate_per_s": {"100 °C": {"r²SCAN": 5.6, "PBEsol": 4.3, "RPBE": 5.4, "spread": 1.3}, "400 °C": {"r²SCAN": 9.1, "PBEsol": 8.4, "RPBE": 9.0, "spread": 0.7}}, "host_settled_by_eV": {"r²SCAN": 0.09}, "in_r²SCAN": {"start's_distance_from_the_void_Å": 1.7, "at_the_start": {"neighbours": {"Si": {"count": 2, "shortest_Å": 2.56, "mean_Å": 2.64}, "Ta": {"count": 10, "shortest_Å": 2.69, "mean_Å": 3.03}}, "charge_e": 0.71, "volume_Å³": 6.8, "moment_μB": 0.0, "atoms_near": "Si 0.58 1.04 -2.26; Ta -0.74 -2.19 1.37; Si -0.21 2.27 1.49; Ta -2.55 1.24 0.10; Ta 1.86 0.71 2.08; Ta 0.40 -2.00 -2.10; Ta 2.62 -0.40 -1.36; Ta -1.27 0.38 2.82; Ta 1.61 2.67 -0.29; Ta -1.93 0.27 -2.56; Ta -2.25 -2.13 -0.87; Ta 2.33 -2.22 0.75"}, "host_atoms_displaced_over_1_Å_at_the_start": {"Si": 1, "Ta": 1}, "rise_in_the_cell's_pressure_on_insertion_GPa": 2.58, "estimated_change_at_a_relaxed_volume_eV": {"solution_energy": -0.17, "barrier": -0.01}, "at_the_top": {"neighbours": {"Si": {"count": 2, "shortest_Å": 2.35, "mean_Å": 2.39}, "Ta": {"count": 11, "shortest_Å": 2.47, "mean_Å": 3.13}}, "charge_e": 0.69, "volume_Å³": 6.3, "moment_μB": 0.0, "atoms_near": "Si 1.03 0.08 -2.12; Si 0.42 1.42 1.93; Ta 0.31 -2.10 1.27; Ta -2.51 0.34 0.37; Ta 2.21 1.74 0.04; Ta -1.60 -0.70 -2.25; Ta -0.44 2.16 -2.06; Ta 2.42 -0.30 2.16; Ta -0.95 -0.33 3.11; Ta 0.74 -2.84 -1.69; Ta 3.00 -1.31 -0.99"}, "moving_most_across_the_top": "the guest", "at_the_end": {"neighbours": {"Si": {"count": 3, "shortest_Å": 2.45, "mean_Å": 2.61}, "Ta": {"count": 9, "shortest_Å": 2.54, "mean_Å": 3.04}}, "charge_e": 0.7, "volume_Å³": 6.6, "moment_μB": 0.0}, "jump_Å": 2.28, "neighbours_left_behind": 5, "other_atoms_that_moved_over_1_Å": ["Ta 2.0", "Si 1.6", "Ta 1.3"], "band": [[0.0, 0.0], [0.1, 0.22], [0.1, 0.24], [0.4, 0.38], [0.7, 0.54], [1.1, 0.59], [1.6, 0.4], [2.0, -0.14], [2.1, -0.15], [2.2, -0.33], [2.3, -0.28]], "band's_warnings": ["neb_end_point"], "other_bands'_tops_eV": ["0.59", "0.74 (unfinished)", "0.74 (unfinished)", "0.74 (unfinished)"], "moved_with_spin": false, "rise_in_the_cell's_pressure_from_start_to_top_GPa": 0.05}}, {"cell": 3, "took_the_site_of_a_host_atom": "Ta", "solution_energy_eV": {"r²SCAN": 4.36, "PBEsol": 4.27, "RPBE": 4.3}, "barrier_eV": {"r²SCAN": 1.81, "PBEsol": 1.87, "RPBE": 1.81}, "top_over_the_element_eV": {"r²SCAN": 6.18, "PBEsol": 6.14, "RPBE": 6.11}, "end_over_start_eV": {"r²SCAN": 0.68, "PBEsol": 0.8, "RPBE": 0.71}, "log10_of_the_hop's_rate_per_s": {"100 °C": {"r²SCAN": -11.6, "PBEsol": -12.3, "RPBE": -11.5, "spread": 0.8}, "400 °C": {"r²SCAN": -0.4, "PBEsol": -0.8, "RPBE": -0.4, "spread": 0.4}}, "in_r²SCAN": {"start's_distance_from_the_void_Å": 2.2, "at_the_start": {"neighbours": {"Si": {"count": 3, "shortest_Å": 2.61, "mean_Å": 2.68}, "Ta": {"count": 11, "shortest_Å": 2.78, "mean_Å": 3.12}}, "charge_e": 0.73, "volume_Å³": 6.8, "moment_μB": 0.0, "atoms_near": "Si 2.28 1.24 -0.32; Si -1.91 1.88 0.09; Si -1.65 -2.17 -0.13; Ta -0.02 -1.61 -2.26; Ta 0.22 -1.74 2.22; Ta 0.24 2.20 -2.00; Ta 2.02 0.48 2.26; Ta -2.69 -0.18 -1.59; Ta -1.00 0.60 2.90; Ta 0.38 2.77 1.42; Ta 0.62 -3.21 -0.26; Ta -2.96 -0.51 1.33; Ta 2.99 -1.43 -0.40; Ta 2.03 0.20 -2.70"}, "host_atoms_displaced_over_1_Å_at_the_start": {"Si": 1, "Ta": 3}, "rise_in_the_cell's_pressure_on_insertion_GPa": 2.65, "estimated_change_at_a_relaxed_volume_eV": {"solution_energy": -0.18, "barrier": -0.06}, "at_the_top": {"neighbours": {"Si": {"count": 2, "shortest_Å": 2.56, "mean_Å": 2.63}, "Ta": {"count": 10, "shortest_Å": 2.54, "mean_Å": 3.15}}, "charge_e": 0.71, "volume_Å³": 7.0, "moment_μB": 0.0, "atoms_near": "Ta -0.11 -2.52 -0.25; Si 0.55 1.47 -2.03; Ta 0.50 2.45 0.57; Si -2.68 -0.25 0.14; Ta 2.12 -0.63 1.88; Ta -1.47 -0.64 2.49; Ta -2.22 1.17 -1.93; Ta 2.31 -0.61 -2.16; Ta -0.49 -0.67 -3.27; Ta 0.43 1.33 3.10"}, "moving_most_across_the_top": "Ta, 2.5 Å from the guest", "at_the_end": {"neighbours": {"Si": {"count": 2, "shortest_Å": 2.64, "mean_Å": 2.74}, "Ta": {"count": 10, "shortest_Å": 2.67, "mean_Å": 3.1}}, "charge_e": 0.72, "volume_Å³": 7.2, "moment_μB": 0.0}, "jump_Å": 3.13, "neighbours_left_behind": 8, "other_atoms_that_moved_over_1_Å": ["Ta 3.1", "Ta 2.1", "Si 2.1", "Si 1.7", "Ta 1.3", "Ta 1.2"], "band": [[0.0, 0.0], [0.0, 0.08], [0.3, 0.39], [0.8, 0.37], [1.2, 0.32], [1.9], [2.4, 1.28], [2.7, 1.59], [3.1, 1.73], [3.1, 1.18], [3.1, 0.64]], "other_bands'_tops_eV": ["2.12 (unfinished)", "3.44 (unfinished)", "4.37 (unfinished)"], "proposed_paths_that_gave_no_band": 1, "moved_with_spin": false, "rise_in_the_cell's_pressure_from_start_to_top_GPa": 0.41}}, {"cell": 3, "took_the_site_of_a_host_atom": "Si", "solution_energy_eV": {"r²SCAN": 3.92, "PBEsol": 3.92, "RPBE": 3.87}, "barrier_eV": {"r²SCAN": 1.11, "PBEsol": 1.15, "RPBE": 1.15}, "top_over_the_element_eV": {"r²SCAN": 5.03, "PBEsol": 5.08, "RPBE": 5.02}, "end_over_start_eV": {"r²SCAN": 0.84, "PBEsol": 0.77, "RPBE": 0.86}, "log10_of_the_hop's_rate_per_s": {"100 °C": {"r²SCAN": -2.1, "PBEsol": -2.7, "RPBE": -2.7, "spread": 0.6}, "400 °C": {"r²SCAN": 4.8, "PBEsol": 4.5, "RPBE": 4.5, "spread": 0.3}}, "in_r²SCAN": {"start's_distance_from_the_void_Å": 2.1, "at_the_start": {"neighbours": {"Si": {"count": 1, "shortest_Å": 2.64, "mean_Å": 2.64}, "Ta": {"count": 9, "shortest_Å": 2.61, "mean_Å": 2.85}}, "charge_e": 0.68, "volume_Å³": 6.6, "moment_μB": 0.0, "atoms_near": "Ta -2.12 -1.53 -0.05; Si 1.61 -1.46 -1.48; Ta 2.69 0.03 0.34; Ta 0.88 0.67 2.51; Ta -0.17 2.62 -0.84; Ta -1.65 1.76 1.49; Ta 0.68 -2.74 0.44; Ta -2.25 0.83 -1.68; Ta 1.06 0.72 -2.81; Ta -0.77 -1.82 -2.38; Si 2.12 -1.59 2.25; Si 0.58 3.12 1.60"}, "host_atoms_displaced_over_1_Å_at_the_start": {"Si": 1}, "rise_in_the_cell's_pressure_on_insertion_GPa": 2.4, "estimated_change_at_a_relaxed_volume_eV": {"solution_energy": -0.15, "barrier": 0.0}, "at_the_top": {"neighbours": {"Si": {"count": 1, "shortest_Å": 2.56, "mean_Å": 2.56}, "Ta": {"count": 12, "shortest_Å": 2.58, "mean_Å": 3.09}}, "charge_e": 0.68, "volume_Å³": 6.5, "moment_μB": 0.0, "atoms_near": "Si 1.91 -1.68 -0.28; Ta 1.83 0.64 -1.70; Ta -1.70 -1.12 1.60; Ta 0.43 2.47 0.68; Ta -2.33 1.22 -0.15; Ta -0.65 -2.46 -0.77; Ta 2.58 0.19 1.38; Ta 0.94 -2.53 1.83; Ta -0.90 0.03 -3.23; Ta -0.49 2.61 -2.11; Ta -1.40 1.77 2.75"}, "moving_most_across_the_top": "the guest", "at_the_end": {"neighbours": {"Si": {"count": 1, "shortest_Å": 2.65, "mean_Å": 2.65}, "Ta": {"count": 11, "shortest_Å": 2.51, "mean_Å": 3.0}}, "charge_e": 0.68, "volume_Å³": 6.5, "moment_μB": 0.0}, "jump_Å": 1.98, "neighbours_left_behind": 2, "other_atoms_that_moved_over_1_Å": ["Ta 1.0", "Ta 1.0"], "band": [[0.0, 0.0], [0.2, 0.15], [0.4, 0.45], [0.7, 0.9], [1.0, 1.1], [1.4, 1.15], [1.7, 1.1], [1.9, 0.99], [2.0, 0.95]], "other_bands'_tops_eV": ["1.38 (unfinished)", "2.39 (unfinished)", "3.79 (unfinished)"], "moved_with_spin": false, "rise_in_the_cell's_pressure_from_start_to_top_GPa": 0.04}}], "run_times": ["a search for paths on the learned potential PET-MAD-S 1.6 (101 atoms): 3,140 s on 16 vCPUs (Intel Xeon).", "r²SCAN relaxations and elastic bands in our DFT code, for a guest in a void, 12 runs (101 atoms): 51 to 150 s each on one H100.", "searches for saddles and their ends with a learned potential, and not DFT, 6 runs (101 atoms): 32 to 76 s each on one shared H100.", "searches for lower electronic states, and single points in r²SCAN, PBEsol and RPBE, in our DFT code, 9 runs (100 to 101 atoms): 52 to 183 s each on one H100.", "r²SCAN relaxation of an element's crystal in our DFT code (1 atoms): 8 s on 8 vCPUs (AMD EPYC).", "PBEsol relaxation of an element's crystal in our DFT code (1 atoms): 6 s on 8 vCPUs (AMD EPYC).", "RPBE relaxation of an element's crystal in our DFT code (1 atoms): 7 s on 8 vCPUs (AMD EPYC).", "searches for lower electronic states, and single points in r²SCAN, PBEsol and RPBE, in our DFT code, 2 runs (100 atoms): 44 to 47 s each on one H200."]}